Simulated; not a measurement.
{"formula": "(NH4)2MnF6", "space_group": "P6_3mc", "property": "magnetic ground state among collinear orders", "method": {"name": "r²SCAN+U+rVV10 (U = 1.7 eV on Mn)", "program": "dft", "known_error": "On oxides and halides with a U in our tests, it told rightly whether a magnet has a net moment or is an antiferromagnet in 158 of 184, missed measured ordered moments by 0.3 μB on average, and gave an order to 10 of 11 that really have none. Its competing phases and elements may have used any of our builds. Put on one zero, their energies agreed within 0.13 meV per atom in nine of ten, but about one magnetic run in fifty ended in another state."}, "notes": ["The moments are spins alone, and a site's is that within a sphere whose radius is about 0.4 of its atom's shortest bond.", "In our tests on five chlorides and bromides, the gap in r²SCAN with a U was up to 1.5 eV too narrow. We have tested no fluoride, whose gap may be several eV too narrow."], "caution": "Some of these results are doubtful; see the notes after them.", "structure": {"cell": {"a": 5.769, "c": 9.279}, "sites": [["N", "2a", 0, 0, 0], ["N", "2b", "1/3", "2/3", 0.2286], ["H", "2a", 0, 0, 0.3898], ["H", "2b", "1/3", "2/3", 0.3386], ["H", "6c", 0.0967, 0.9033, 0.5362], ["H", "6c", 0.4294, 0.5706, 0.1912], ["Mn", "2b", "1/3", "2/3", 0.8562], ["F", "6c", 0.1844, 0.8156, 0.744], ["F", "6c", 0.4817, 0.5183, 0.9687]], "relaxed_in": "r²SCAN+U+rVV10 (U = 1.7 eV on Mn)", "starting_structure": "a calculated one from the Materials Project"}, "values": {"magnetic_order": "ferromagnetic", "kind_of_order_is_decided_in_this_method": false, "net_moment_μB_per_formula_unit": 3.0, "magnetisation_T": 0.26, "site_moments_μB": {"Mn": 2.5}, "list_of_orders": [{"order": "spins opposed in 1/3 of the Mn–Mn pairs at 5.71 Å and 2/3 at 5.77 Å", "energy_meV_per_magnetic_atom": -0.1}, {"order": "spins opposed in half of the Mn–Mn pairs at 5.71 Å and 2/3 at 5.77 Å", "energy_meV_per_magnetic_atom": -0.1}, {"order": "spins opposed in 2/3 of the Mn–Mn pairs at 5.71 Å and 2/3 at 5.77 Å", "energy_meV_per_magnetic_atom": 0.0}, {"order": "parallel spins", "energy_meV_per_magnetic_atom": 0}, {"order": "spins opposed in all of the Mn–Mn pairs at 5.71 Å and none at 5.77 Å", "energy_meV_per_magnetic_atom": 0.3}]}, "ground_state": {"method": "r²SCAN+U+rVV10", "program": "dft", "energy_above_hull_meV_per_atom": 31}, "notes_on_the_results": {"notes": ["By their coarse meshes of k-points, the list's energies can be several meV off.", "The lowest orders that were compared lie within 1 meV per magnetic atom of each other, so in this method the crystal would order only below about 10 K, if at all, unless other pairs of spins couple more strongly.", "The magnetic order is undecided, since the lowest states are too close to rank with confidence. One of them has opposed spins and no net moment, and the values are for another.", "No state is clearly lower than this one, of those found from seven collinear starts. The list's distances and energies, per Mn, are from rougher runs with fewer k-points, on the structure relaxed from parallel spins. With the full k-points, and relaxed only where that promised a gain, the best other state lies 0.1 meV per Mn lower. That is so slight that parallel spins are shown by convention. The gap depends on the order: in r²SCAN+U+rVV10 and on the same k-points, another state, with opposed spins and no net moment, has a gap that is 0.06 eV wider. The list leaves out further states, from +0.2 up."]}}